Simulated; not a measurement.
{"formula": "VO2", "space_group": "Pnma", "property": "a calculation that gave no result", "of": {"calculation": "a core-hole calculation", "settings": {"element": "O", "functional": "r2scan+u"}}, "method": {"name": "a core-hole calculation in r²SCAN+U, for the crystal as relaxed in r²SCAN+U (U = 1 eV on V)", "program": "dft"}, "notes": ["The remaining notes are on the crystal's structure and ground state.", "A real form can lie above another if it is made at high pressure or temperature. DFT can also misrank two forms, as r²SCAN puts rutile above anatase, and hcp Co above bcc.", "r²SCAN+U can choose the wrong magnetic order, or give one to a crystal that really has none.", "A U can give moments to a compound with one d electron that really has none, as it does the metal SrVO₃, and VO₂, whose ions really pair."], "caution": "The crystal's structure or ground state is in some doubt; see the notes after the results.", "structure": {"cell": {"a": 9.379, "b": 2.85, "c": 4.795}, "sites": [["V", "4c", 0.1368, 0.25, 0.0767], ["O", "4c", 0.2691, 0.25, 0.3664], ["O", "4c", 0.4735, 0.25, 0.7109]], "relaxed_in": "r²SCAN+U (U = 1 eV on V)", "starting_structure": "a measured one from the Crystallography Open Database"}, "ground_state": {"method": "r²SCAN+U", "program": "dft", "energy_above_hull_meV_per_atom": 81, "magnetic_order": "ferromagnetic"}, "notes_on_the_results": {"notes": ["The electrons did not reach self-consistency.", "The remaining notes are on the crystal's structure and ground state.", "Started from a learned potential's guess instead, DFT relaxes the crystal into another form, with space group Pnma and 10.74 Å³ per atom, which is 27 meV per atom lower.", "The crystal lies 81 meV per atom above another structure of this formula, one from our own calculations in space group P2_1/c.", "Another structure of this formula, a measured one (COD 3000344) in space group P2_1/c, lies 72 meV per atom below the crystal.", "The crystal comes out as a metal with its U, which suits insulators: a U favours moments, and an order of charges or orbitals that would open a gap can be missed."]}, "run_times": {"this_calculation": ["r²SCAN+U single point (12 atoms, 192 k-points, spin-polarised): 23 s on 4 vCPUs (AMD EPYC).", "r²SCAN+U ΔSCF core-level binding energy from a ground state and a core-hole run, with its SCF unconverged (72 atoms, 32 k-points, spin-polarised): 19 min on 16 vCPUs (AMD EPYC).", "Together these used 5.2 vCPU-hours."]}}